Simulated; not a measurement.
{"formula": "Sr2SiSe4", "space_group": "P2_1/m", "property": "infrared spectrum", "method": {"name": "r²SCAN+rVV10, from the harmonic vibrations at Γ and the Born charges, with the response to a field in r²SCAN", "program": "dft", "known_error": "In our tests of r²SCAN on 200 measured infrared and Raman lines of 41 crystals, half of the frequencies were within 1.6% and nine in ten within 7%, soft ones worst, but no intensity was compared with a measurement."}, "notes": ["By symmetry, the optical modes are 13Ag + 8Bg, seen in Raman spectra alone; and 7Au + 11Bu, seen in infrared spectra alone.", "Only a few kinds of bond are examined in naming a mode's motion, so it may also stretch others.", "The lines are at their harmonic, transverse frequencies, and a negative one is imaginary. Stability away from Γ wasn't calculated. Intensities are areas, averaged over directions and for a mole of the formula as it's written. A relative one has the largest as 100, and is null where symmetry forbids the line. Brackets give the direction of the field that is absorbed. Only the main shares of the kinetic energy are given.", "The remaining notes are on the crystal's structure and ground state.", "The gap in r²SCAN+rVV10 is typically 20 to 30% too narrow, by our tests."], "caution": "Some of these results are doubtful; see the notes after them.", "structure": {"cell": {"a": 6.883, "b": 6.933, "c": 8.482, "beta": 108.1}, "sites": [["Sr", "2e", 0.2237, 0.25, 0.0531], ["Sr", "2e", 0.2669, 0.25, 0.5685], ["Si", "2e", 0.7793, 0.25, 0.2009], ["Se", "2e", 0.5873, 0.25, 0.3757], ["Se", "2e", 0.6071, 0.25, 0.9261], ["Se", "4f", 0.003, 0.0035, 0.7389]], "relaxed_in": "r²SCAN+rVV10", "starting_structure": "a calculated one from the Alexandria database"}, "values": {"infrared_active_lines": 18, "strongest_line_cm-1": null, "as_calculated_for_the_unstable_structure": {"strongest_line_cm-1": 426, "its_intensity_km_per_mol": 384, "total_intensity_km_per_mol": 1635, "highest_polar_longitudinal_frequency_cm-1": 459, "lines": [{"frequency_cm-1": -33, "symmetry": "Au (∥ b)", "relative_intensity": 25, "raman_active": false, "kinetic_energy": "Se 67%, Sr 32%"}, {"frequency_cm-1": 19, "symmetry": "Bg", "relative_intensity": null, "raman_active": true, "kinetic_energy": "Se 52%, Sr 48%"}, {"frequency_cm-1": 41, "symmetry": "Au (∥ b)", "relative_intensity": 0, "raman_active": false, "kinetic_energy": "Se 69%, Sr 31%", "motion": "turns SiSe₄ groups"}, {"frequency_cm-1": 58, "symmetry": "Bg", "relative_intensity": null, "raman_active": true, "kinetic_energy": "Se 79%, Sr 19%"}, {"frequency_cm-1": 60, "symmetry": "Ag", "relative_intensity": null, "raman_active": true, "kinetic_energy": "Se 50%, Sr 48%"}, {"frequency_cm-1": 71, "symmetry": "Au (∥ b)", "relative_intensity": 0, "raman_active": false, "kinetic_energy": "Sr 68%, Se 31%"}, {"frequency_cm-1": 76, "symmetry": "Bg", "relative_intensity": null, "raman_active": true, "kinetic_energy": "Se 67%, Sr 32%"}, {"frequency_cm-1": 77, "symmetry": "Ag", "relative_intensity": null, "raman_active": true, "kinetic_energy": "Se 63%, Sr 29%", "motion": "shifts SiSe₄ groups"}, {"frequency_cm-1": 79, "symmetry": "Bg", "relative_intensity": null, "raman_active": true, "kinetic_energy": "Sr 62%, Se 30%"}, {"frequency_cm-1": 83, "symmetry": "Bu (⊥ b)", "relative_intensity": 8, "raman_active": false, "kinetic_energy": "Sr 77%, Se 23%"}, {"frequency_cm-1": 84, "symmetry": "Ag", "relative_intensity": null, "raman_active": true, "kinetic_energy": "Se 52%, Sr 46%"}, {"frequency_cm-1": 92, "symmetry": "Bu (⊥ b)", "relative_intensity": 2, "raman_active": false, "kinetic_energy": "Se 86%", "motion": "turns SiSe₄ groups"}, {"frequency_cm-1": 99, "symmetry": "Ag", "relative_intensity": null, "raman_active": true, "kinetic_energy": "Sr 78%, Se 21%"}, {"frequency_cm-1": 100, "symmetry": "Bg", "relative_intensity": null, "raman_active": true, "kinetic_energy": "Se 80%, Sr 18%", "motion": "turns SiSe₄ groups"}, {"frequency_cm-1": 108, "symmetry": "Ag", "relative_intensity": null, "raman_active": true, "kinetic_energy": "Se 70%, Sr 23%"}, {"frequency_cm-1": 109, "symmetry": "Au (∥ b)", "relative_intensity": 2, "raman_active": false, "kinetic_energy": "Se 98%", "motion": "bends SiSe₄ groups"}, {"frequency_cm-1": 113, "symmetry": "Ag", "relative_intensity": null, "raman_active": true, "kinetic_energy": "Se 63%, Sr 36%"}, {"frequency_cm-1": 117, "symmetry": "Au (∥ b)", "relative_intensity": 16, "raman_active": false, "kinetic_energy": "Se 66%, Sr 27%"}, {"frequency_cm-1": 121, "symmetry": "Bu (⊥ b)", "relative_intensity": 47, "raman_active": false, "kinetic_energy": "Sr 65%, Se 31%"}, {"frequency_cm-1": 127, "symmetry": "Bu (⊥ b)", "relative_intensity": 57, "raman_active": false, "kinetic_energy": "Sr 59%, Se 37%"}, {"frequency_cm-1": 129, "symmetry": "Ag", "relative_intensity": null, "raman_active": true, "kinetic_energy": "Sr 67%, Se 31%"}, {"frequency_cm-1": 129, "symmetry": "Bg", "relative_intensity": null, "raman_active": true, "kinetic_energy": "Se 92%", "motion": "bends SiSe₄ groups"}, {"frequency_cm-1": 132, "symmetry": "Au (∥ b)", "relative_intensity": 14, "raman_active": false, "kinetic_energy": "Se 90%", "motion": "bends SiSe₄ groups"}, {"frequency_cm-1": 136, "symmetry": "Bg", "relative_intensity": null, "raman_active": true, "kinetic_energy": "Se 82%, Sr 18%", "motion": "bends SiSe₄ groups"}, {"frequency_cm-1": 136, "symmetry": "Bu (⊥ b)", "relative_intensity": 0, "raman_active": false, "kinetic_energy": "Se 79%, Sr 18%", "motion": "bends SiSe₄ groups"}, {"frequency_cm-1": 139, "symmetry": "Bu (⊥ b)", "relative_intensity": 6, "raman_active": false, "kinetic_energy": "Sr 58%, Se 37%"}, {"frequency_cm-1": 145, "symmetry": "Ag", "relative_intensity": null, "raman_active": true, "kinetic_energy": "Se 53%, Sr 45%"}, {"frequency_cm-1": 168, "symmetry": "Ag", "relative_intensity": null, "raman_active": true, "kinetic_energy": "Se 90%", "motion": "bends SiSe₄ groups"}, {"frequency_cm-1": 169, "symmetry": "Bu (⊥ b)", "relative_intensity": 2, "raman_active": false, "kinetic_energy": "Se 74%, Sr 23%", "motion": "bends SiSe₄ groups"}, {"frequency_cm-1": 184, "symmetry": "Ag", "relative_intensity": null, "raman_active": true, "kinetic_energy": "Se 78%, Sr 20%", "motion": "bends SiSe₄ groups"}, {"frequency_cm-1": 185, "symmetry": "Bu (⊥ b)", "relative_intensity": 6, "raman_active": false, "kinetic_energy": "Se 81%, Sr 16%", "motion": "bends SiSe₄ groups"}, {"frequency_cm-1": 236, "symmetry": "Ag", "relative_intensity": null, "raman_active": true, "kinetic_energy": "Se 99%", "motion": "stretches Si–Se symmetrically"}, {"frequency_cm-1": 236, "symmetry": "Bu (⊥ b)", "relative_intensity": 7, "raman_active": false, "kinetic_energy": "Se 98%", "motion": "stretches Si–Se symmetrically"}, {"frequency_cm-1": 420, "symmetry": "Ag", "relative_intensity": null, "raman_active": true, "kinetic_energy": "Si 84%, Se 16%", "motion": "stretches Si–Se antisymmetrically"}, {"frequency_cm-1": 420, "symmetry": "Au (∥ b)", "relative_intensity": 60, "raman_active": false, "kinetic_energy": "Si 82%, Se 18%", "motion": "stretches Si–Se antisymmetrically"}, {"frequency_cm-1": 422, "symmetry": "Bg", "relative_intensity": null, "raman_active": true, "kinetic_energy": "Si 82%, Se 18%", "motion": "stretches Si–Se antisymmetrically"}, {"frequency_cm-1": 426, "symmetry": "Bu (⊥ b)", "relative_intensity": 100, "raman_active": false, "kinetic_energy": "Si 85%", "motion": "stretches Si–Se antisymmetrically"}, {"frequency_cm-1": 441, "symmetry": "Ag", "relative_intensity": null, "raman_active": true, "kinetic_energy": "Si 84%", "motion": "stretches Si–Se antisymmetrically"}, {"frequency_cm-1": 441, "symmetry": "Bu (⊥ b)", "relative_intensity": 72, "raman_active": false, "kinetic_energy": "Si 83%, Se 16%", "motion": "stretches Si–Se antisymmetrically"}]}}, "ground_state": {"method": "r²SCAN+rVV10", "program": "dft", "energy_above_hull_meV_per_atom": 0, "magnetic_order": "none"}, "notes_on_the_results": {"notes": ["No line or strength counts as a value, since the structure is unstable.", "The Born charges, as means over directions and each element's atoms, are 2.57 for Sr, 2.41 for Si and −1.89 for Se. A line's dipole needn't follow from the mean Born charges, since their principal values run from 2.03 to 3.23 for Sr and from −3.18 to −1.46 for Se.", "An imaginary frequency means that in r²SCAN+rVV10 the crystal would distort along that vibration. Moving the atoms along the vibration at 33i cm⁻¹ would lower the space group to P2_1."]}, "run_times": {"this_property": ["r²SCAN+rVV10 finite-difference Γ-point phonons with their ground state (14 atoms, 40 k-points): 3.0 min on 16 vCPUs (Intel Xeon).", "r²SCAN DFPT permittivity and Born charges with their ground state (14 atoms, 40 k-points, further k-points of its own for the field's response): 62 s on 16 vCPUs (Intel Xeon).", "Together these used 65 vCPU-minutes."]}}